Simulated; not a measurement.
{"formula": "Ga3AlP4", "space_group": "I-42m", "property": "point defect", "of": {"defect": "Yb on Ga's site", "site": ["Ga", "2a", 0, 0, 0]}, "method": {"name": "r²SCAN supercell at one k-point, searched from several starting structures in PBEsol, corrected for its size, and set against HSE06's band edges", "program": "VASP 6.6.1, with our DFT code for the band edges and the permittivity, and pydefect 0.10.1 for the correction", "known_error": "Levels of a 4f shell weren't checked against measurement, but in r²SCAN Eu's lay 1.1 and 2.9 eV nearer the valence band, in two crystals, than an empirical model of spectra puts them; formation energies were 0.5 eV off for Schottky and Frenkel pairs, nearly all in halides, and a like calculation of neutral oxygen vacancies was 0.8 eV off."}, "notes": ["Only the nearest neighbours are listed, so longer bonds may be left out.", "The remaining notes are on the crystal's structure and ground state.", "The gap in r²SCAN is typically 20 to 30% too narrow, by our tests."], "caution": "Some of these results are doubtful; see the notes after them.", "values": {"stable_charges": null, "transition_levels": null, "formation_energy_with_fermi_level_at_valence_band_top_eV": null, "formation_energy_with_fermi_level_in_mid_gap_eV": null}, "structure": {"cell": {"a": 5.459, "c": 10.918}, "sites": [["Ga", "2a", 0, 0, 0], ["Ga", "4d", 0, 0.5, 0.25], ["Al", "2b", 0, 0, 0.5], ["P", "8i", 0.2503, 0.2503, 0.375]], "relaxed_in": "r²SCAN", "starting_structure": "a calculated one from the Alexandria database"}, "ground_state": {"method": "r²SCAN", "program": "our DFT code", "energy_above_hull_meV_per_atom": 3, "magnetic_order": "none"}, "notes_on_the_results": {"notes": ["Charges from +3 to −1 were calculated, in a supercell of 48 atoms whose images lie 10.2 Å apart. There, at one mean-value k-point, away from Γ, VASP relaxed 19 defect structures with PBEsol, and then, with r²SCAN, the best at each charge that the defect held. A relaxation stops, often at its first step in the second functional, once it is predicted to gain under 4 meV more in the first or 8 meV in the second, and that gain is counted. One that runs out of steps may have up to 50 meV left. The size correction (after Kumagai and Oba) uses a static permittivity of 10.9. Of two sites it is on the one that is lowest at a charge of −1, by 0.01 eV in PBEsol. Its other charges were started only there, and on another site its levels may differ.", "The band edges are HSE06's, by our DFT code, 2.3 eV apart. Aligned by the mean electrostatic potential, HSE06's valence-band top lies 0.27 eV below r²SCAN's, and its conduction-band bottom 0.12 eV above r²SCAN's, whose gap is 1.89 eV with the supercell's settings. Unless it is said below, a deep level stays put while those edges move, so its depth changes by that edge's shift.", "The defect's levels aren't settled, since at a charge of +2 a run didn't finish or didn't settle.", "The study goes on without counting those runs of the defect, so none of the numbers below is settled. That leaves no calculated state at a charge of +2, though one there may be stable. It may lie far lower, so any formation energy below may be far too high, and any charge beyond those that were calculated is a guess. As the Fermi level rises through the gap, the defect's charge goes from 0 to −1. (0/−1) lies 1.26 eV above the valence-band top and 1.03 eV below the conduction-band bottom. A missing state could only deepen the acceptor level.", "At a charge of −1, it has 4 P at 2.62 Å, where Ga had 4 P at 2.36 Å. At a charge of 0, with one unpaired electron and 76% of the atoms' spin on one Yb, it has 4 P at 2.61 to 2.65 Å, where Ga had 4 P at 2.36 Å.", "Formation energy, not settled: 2.14 eV with the Fermi level in mid-gap (2.14 eV at the valence-band top and 1.11 eV at the conduction-band bottom), under the conditions of growth that favour the defect most, with chemical potentials, counted from the elements at 0 K, of −2.61 eV for Yb and −0.79 eV for Ga, in equilibrium with solid GaP from the Materials Project and solid YbP from the Materials Project. These energies put the crystal 3 meV per atom above its competing phases of other formulas, which is within the functional's error, so it is taken as level with them, which narrows the chemical potentials' range or fixes them.", "At a charge of −1 the defect can capture a hole from the valence-band top, which frees 1.26 eV. Its luminescence isn't settled, since its levels aren't, so these numbers are only for information. The atoms then move, by 0.8 amu^½ Å in mass-weighted distance, and give 0.06 eV to phonons, so the emission peaks at 1.19 eV. Of that relaxation, 0.04 eV is the correction for the cell's size, mostly for the ions' polarisation beyond it. The motion and its forces are only those within the cell. They relax too little within the cell for the phonons' energy to be told from noise, but by a classical estimate the band is 0.13 eV wide at half its height at 300 K. As it came, that energy is 41 meV, for a Huang–Rhys factor of 1.5, which is only for information. The two states' parabolas cross 5.8 eV up, which is the classical barrier to capture without light. Any error in HSE06's gap passes into these energies.", "At a charge of −1 at least one starting structure didn't settle, or rearranged the whole cell, and is left out. Where Yb has a partly filled d or f shell, its levels are less sure, since r²SCAN misplaces such a shell. Spin–orbit coupling is left out, though it is strong in the f shell of Yb."]}, "run_times": {"this_property": ["Our DFT code, r²SCAN single point (8 atoms, 75 k-points): 3 s on 4 vCPUs (AMD EPYC 9R45).", "Our DFT code, HSE06 single point with band energies (8 atoms, 75 k-points, bands at 3 k-points): 34 s on 16 vCPUs (AMD EPYC).", "Our DFT code, r²SCAN single point with band energies (8 atoms, 147 k-points, bands at 4 k-points): 13 s on 4 vCPUs (Intel Xeon Platinum 8259CL).", "Our DFT code, r²SCAN DFPT Γ-point phonons, permittivity and Born charges with their ground state (8 atoms, 5×5×5 k-mesh, further k-points of its own for the field's response): 97 s on 4 vCPUs (Intel Xeon Platinum 8259CL).", "pydefect, finite-size charge corrections, 19 runs: 2 to 3 s each on 4 vCPUs, summing to 40 s.", "Its runs, timed or not, include those on the perfect crystal, and any on an element, but not those behind its hull of competing phases."]}}